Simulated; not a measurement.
{"formula": "SnSb2Se5", "space_group": "P1", "property": "Pockels effect", "method": {"name": "r²SCAN perturbation theory for χ⁽²⁾, the Raman tensors and the Born charges, and r²SCAN+rVV10 finite displacements for the vibrations at Γ, in a clamped cell at 0 K and at low optical frequency", "program": "The DFT code, with our own scripts for combining those by Veithen, Gonze and Ghosez's formula", "known_error": "In our tests on ten bulk crystals with gaps over 1.5 eV in r²SCAN, a main entry was typically 16% from the measured one and 0.6 to 1.3 times it, but three or four times off against films of AlN and GaN, and other entries were rougher."}, "notes": ["r is in Voigt's notation, with x along a and y in the plane of a and b. Symmetry gives the entries that aren't listed, and all change sign in the inverted crystal.", "Each largest value is over all polarisations of the light and directions of the field. The field's sense, which isn't given, is the one that makes r positive, and its parts' signs follow that.", "A field E changes the refractive index n by −n³rE/2.", "The electrons' and the ions' parts are given for the six largest entries only.", "Where a cation has a lone pair, as Pb, Bi and Sn can, r²SCAN can greatly overstate the polar distortion, as it did in PbTiO₃ and Sn₂P₂S₆.", "The values leave out spin–orbit coupling.", "The remaining notes are on the crystal's structure and ground state.", "The gap in r²SCAN+rVV10 is typically 20 to 30% too narrow, by our tests."], "values": {"largest_r_pm_per_V": 13.4, "largest_n3r_pm_per_V": 201, "largest_n3r_over_the_permittivity_along_the_field_pm_per_V": 24.6, "of_the_largest_r": {"light_polarised": "at θ = 46° from z and φ = 86° from x", "field": "at θ = 35° from z and φ = 62° from x", "electrons_part_pm_per_V": 4.83, "ions_part_pm_per_V": 8.53, "clamped_permittivity_along_the_field": 9.99, "vibrations_that_give_most": [{"frequency_cm-1": 175, "part_pm_per_V": 2.42, "kinetic_energy": "66% on Se and 31% on Sb"}, {"frequency_cm-1": 82, "part_pm_per_V": 1.8, "kinetic_energy": "55% on Se, 26% on Sb and 18% on Sn"}, {"frequency_cm-1": 77, "part_pm_per_V": 1.46, "kinetic_energy": "74% on Se and 23% on Sb"}]}, "of_the_largest_n3r": {"light_polarised": "at θ = 33° from z and φ = 70° from x", "field": "at θ = 37° from z and φ = 62° from x", "refractive_index": 2.533, "r_pm_per_V": 12.3, "electrons_part_pm_per_V": 4.02, "ions_part_pm_per_V": 8.33, "vibrations_that_give_most": [{"frequency_cm-1": 175, "part_pm_per_V": 1.99, "kinetic_energy": "66% on Se and 31% on Sb"}, {"frequency_cm-1": 82, "part_pm_per_V": 1.62, "kinetic_energy": "55% on Se, 26% on Sb and 18% on Sn"}]}, "of_the_largest_n3r_over_the_permittivity": {"light_polarised": "at θ = 32° from z and φ = 71° from x", "field": "at θ = 52° from z and φ = 93° from x", "refractive_index": 2.533, "r_pm_per_V": 11.1, "electrons_part_pm_per_V": 4.33, "ions_part_pm_per_V": 6.8, "clamped_permittivity_along_the_field": 7.33, "vibrations_that_give_most": [{"frequency_cm-1": 82, "part_pm_per_V": 1.75, "kinetic_energy": "55% on Se, 26% on Sb and 18% on Sn"}, {"frequency_cm-1": 77, "part_pm_per_V": 0.95, "kinetic_energy": "74% on Se and 23% on Sb"}]}, "r_pm_per_V": {"r23": 9.01, "r33": 7.84, "r42": 5.76, "r11": -2.68, "r21": 2.66, "r43": 2.58, "r51": 2.32, "r32": 1.97, "r53": -1.87, "r63": 1.69, "r41": 1.44, "r52": 1.39, "r31": 1.16, "r13": 1.09, "r12": -0.84, "r62": -0.77, "r61": 0.21, "r22": 0.02}, "electrons_parts_pm_per_V": {"r23": 2.87, "r33": 2.01, "r42": 2.12, "r11": -1.25, "r21": 0.09, "r43": 1.84}, "ions_parts_pm_per_V": {"r23": 6.15, "r33": 5.82, "r42": 3.64, "r11": -1.42, "r21": 2.57, "r43": 0.74}, "refractive_indices_for_light_polarised": {"at θ = 61° from z and φ = 116° from x": 2.347, "at θ = 86° from z and φ = −152° from x": 2.626, "at θ = 29° from z and φ = −55° from x": 2.899}}, "structure": {"cell": {"a": 6.834, "b": 6.534, "c": 7.131, "alpha": 118.77, "beta": 90.09, "gamma": 105.48}, "sites": [["Sn", "1a", 0, 0, 0], ["Sb", "1a", 0.1141, 0.8046, 0.3831], ["Sb", "1a", 0.4956, 0.9847, 0.8125], ["Se", "1a", 0.3415, 0.2327, 0.6982], ["Se", "1a", 0.3703, 0.1663, 0.1869], ["Se", "1a", 0.8129, 0.9282, 0.2848], ["Se", "1a", 0.8602, 0.2983, 0.9513], ["Se", "1a", 0.9429, 0.621, 0.6249]], "relaxed_in": "r²SCAN+rVV10", "starting_structure": "a calculated one from the Alexandria database"}, "ground_state": {"method": "r²SCAN+rVV10", "program": "dft", "energy_above_hull_meV_per_atom": 107, "magnetic_order": "none"}, "notes_on_the_results": {"notes": ["The electrons' response keeps r²SCAN's own gap, which is about 1.6 eV on its k-mesh, though a mesh can miss the band edges. The cell is clamped, as above its acoustic resonances, so the part that a piezoelectric strain adds is left out."]}, "run_times": {"this_property": ["r²SCAN DFPT Raman tensors and χ⁽²⁾ with their ground state (8 atoms, 4×4×4 k-mesh, 252-point k-mesh for the density and further k-points of its own for the field's response): 7.8 min on 16 vCPUs (AMD EPYC).", "r²SCAN+rVV10 finite-difference Γ-point phonons with their ground state (8 atoms, 4×4×4 k-mesh): 3.9 min on 16 vCPUs (Intel Xeon).", "r²SCAN DFPT permittivity and Born charges with their ground state (8 atoms, 4×4×4 k-mesh, 6×6×6 k-mesh for the density and further k-points of its own for the field's response): 3.7 min on 16 vCPUs (Intel Xeon).", "Together these used 4.1 vCPU-hours."]}}